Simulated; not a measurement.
{"formula": "SnGeO4", "space_group": "I4_1md", "property": "point defect", "of": {"defect": "Sb on Sn's site"}, "method": {"name": "r²SCAN supercell at one k-point, searched from several starting structures in PBEsol, relaxed in VASP, given its energies by single points in our DFT code, corrected for its size, and set against HSE06's band edges", "program": "VASP 6.6.1 for the supercells' structures, with our DFT code for their energies, our DFT code for the band edges and the permittivity, and pydefect 0.10.1 for the correction", "known_error": "Twenty donors' levels were 0.15 eV from measured ones on average, but the seven deeper than 0.1 eV were 0.4 off and the worst 1.4; formation energies were 0.5 eV off for Schottky and Frenkel pairs, nearly all in halides, and a like calculation of neutral oxygen vacancies was 0.8 eV off. All those tests but the oxygen vacancies' had VASP's energies for the supercells, and not our DFT code's. The cells weren't relaxed again in our DFT code, which would usually change the energies only slightly."}, "notes": ["Charges from +1 to −1 were calculated, in a supercell of 96 atoms whose images lie 11.0 Å apart. There, at one mean-value k-point, away from Γ, VASP relaxed ten defect structures with PBEsol, and then, with r²SCAN, the best at each charge that the defect held. A relaxation stops, often at its first step in the second functional, once it is predicted to gain under 4 meV more in the first or 8 meV in the second, and that gain is counted. One that runs out of steps may have up to 50 meV left. The size correction (after Kumagai and Oba) uses a static permittivity of 10.1 to 17.8 by axis.", "The remaining notes are on the crystal's structure and ground state.", "The gap of an oxide of Zn, Cd, In or tetravalent Sn in r²SCAN is often half the real one."], "caution": "Some of these results are doubtful; see the notes after them.", "values": {"host_band_gap_eV": 3.06, "stable_charges": [1, 0], "further_charges_may_be_stable": true, "transition_levels": [{"charges": "+1/0", "above_valence_band_eV": 3.04, "below_conduction_band_eV": 0.01, "kind": "shallow donor"}], "formation_energy_with_fermi_level_at_valence_band_top_eV": {"+1": -2.72, "0": 0.32}, "formation_energy_with_fermi_level_in_mid_gap_eV": -1.19, "growth_for_these_energies": {"favours_the_defect": "most", "chemical_potentials_from_elements_at_0_K_eV": {"Sb": -0.57, "Sn": -1.68}, "in_equilibrium_with": ["the phases into which the crystal would decompose, in its place", "solid SnO₂ from the Materials Project", "solid SbO₂ from the Materials Project"]}}, "structure": {"cell": {"a": 6.506, "c": 6.074}, "sites": [["Sn", "4a", 0, 0, 0], ["Ge", "4a", 0, 0, 0.497], ["O", "8b", 0, 0.1902, 0.2671], ["O", "8b", 0, 0.1944, 0.7327]], "relaxed_in": "r²SCAN", "starting_structure": "a calculated one from the Alexandria database"}, "ground_state": {"method": "r²SCAN", "program": "our DFT code", "energy_above_hull_meV_per_atom": 50, "magnetic_order": "none"}, "notes_on_the_results": {"notes": ["Aligned by the mean electrostatic potential, HSE06's valence-band top lies 0.91 eV below r²SCAN's, and its conduction-band bottom 0.25 eV above r²SCAN's, whose gap is 1.90 eV with the supercell's settings. These values leave out spin–orbit coupling, which hardly changes the ground state's gap. Unless it is said below, a deep level stays put while those edges move, so its depth changes by that edge's shift.", "The formation energies and levels are from single points in our DFT code with r²SCAN, at the same k-point, on the structures that VASP relaxed: the perfect cell's and the defect's at a charge of +1. The elements' energies are our DFT code's too, as the chemical potentials are. The structures, the spins, the orbitals that decide which states count and the band masses are VASP's. So are r²SCAN's own gap and band edges above.", "The level (+1/0) is shallow: no deeper state of its electron was found by a search that began in PBEsol, and a hydrogen-like model with a calculated band mass of 0.24 free-electron masses binds it by roughly 0.015 eV.", "At a charge of +1, it has 6 O at 1.96 to 2.00 Å, where Sn had 6 O at 2.02 to 2.06 Å.", "These energies put the crystal 50 meV per atom above its competing phases of other formulas, so it is taken as level with them, which narrows the chemical potentials' range or fixes them.", "At a charge of −1 the extra electrons spread widely from each of the search's usual starting structures that settled in PBEsol, whose conduction band lies too low. So four distorted starting structures were relaxed again at a k-point where that band lies 0.91 eV higher. None gave a settled structure with those electrons localised in the gap. A DX centre isn't ruled out.", "O₂ is taken as no richer than at 1000 K and 1 bar, and all else is at 0 K. With the Fermi level less than 2.72 eV above the valence-band top its energy is below zero, so it would form until it had pushed the Fermi level back.", "Only the nearest neighbours are listed, so longer bonds may be left out. HSE06 often makes so wide a gap too narrow, by a few tenths of an eV or, in the widest, by over 2 eV, so levels may lie further from one edge or both than is given, and one just inside the true gap may be missed. The edges' error also passes into the formation energies of charged states, and of those with a shallow or localised carrier."]}, "run_times": {"this_property": ["Our DFT code, r²SCAN single point (12 atoms, 4×4×4 k-mesh): 8 s on 4 vCPUs (AMD EPYC).", "Our DFT code, HSE06 single point (12 atoms, 4×4×4 k-mesh): 16 s on 16 vCPUs (AMD EPYC).", "Our DFT code, r²SCAN single point with band energies (12 atoms, 192 k-points, bands at 4 k-points): 11 s on 4 vCPUs (AMD EPYC).", "Our DFT code, r²SCAN DFPT Γ-point phonons, permittivity and Born charges with their ground state (12 atoms, 5×5×5 k-mesh, further k-points of its own for the field's response): 35 s on 16 vCPUs (AMD EPYC).", "pydefect, finite-size charge corrections, 13 runs: 2 s each on 4 vCPUs (Intel Xeon), summing to 26 s.", "Our DFT code, r²SCAN single point, 2 runs (96 atoms, 1 k-point): 51 s and 71 s (charged cell) on 4 vCPUs (Intel Xeon).", "Its runs, timed or not, include those on the perfect crystal, and any on an element, but not those behind its hull of competing phases."]}}